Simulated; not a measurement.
{"formula": "HfCu2Zn", "space_group": "P6_3/mmc", "property": "plasma frequency and Fermi velocity", "method": {"name": "r²SCAN", "program": "The DFT code and BoltzTraP2 26.3.1", "known_error": "In our tests on 28 metals, its plasma frequencies missed the measured ones by 13% in the median and were mostly too high, most of all in the magnets Fe and FeSn, at 1.7 and 2.6 times the measured."}, "notes": ["BoltzTraP2 interpolated the bands from 2208 irreducible k-points. The sums over the Fermi surface are at 300 K, without spin–orbit coupling. The plasma frequency is Drude's, unscreened. All electrons are taken to have one mean free path λ, which isn't calculated. Correlations that make electrons heavier are left out."], "values": {"plasma_frequency_eV": 4.36, "rms_fermi_velocity_1e5_m_per_s": 4.84, "resistivity_times_mean_free_path_1e-16_ohm_m2": 13.1, "lowest_plasma_frequency_eV": 3.17, "highest_plasma_frequency_eV": 4.84, "resistivity_times_mean_free_path_along_best_axis_1e-16_ohm_m2": 10.8, "resistivity_times_mean_free_path_along_worst_axis_1e-16_ohm_m2": 23.0}, "structure": {"cell": {"a": 4.165, "c": 7.862}, "sites": [["Hf", "2c", "1/3", "2/3", 0.25], ["Cu", "4f", "1/3", "2/3", 0.5878], ["Zn", "2a", 0, 0, 0]], "relaxed_in": "r²SCAN", "starting_structure": "a calculated one from the Open Quantum Materials Database"}, "ground_state": {"method": "r²SCAN", "program": "dft", "energy_above_hull_meV_per_atom": 9, "magnetic_order": "none"}, "notes_on_the_results": {"notes": ["The plasma frequency is 4.84 eV in the ab plane and 3.17 along c, with a root mean square of 4.36. On their own k-mesh, these sums have 0.46 states per eV and atom at the Fermi level.", "The resistivity times λ is 10.8 × 10⁻¹⁶ Ω m² in the ab plane and 23.0 along c, with a harmonic mean of 13.1.", "The remaining notes are on the crystal's structure and ground state.", "The crystal lies 9 meV per atom above another structure of this formula, one from the Materials Project in space group Fm-3m."]}, "run_times": {"this_property": ["r²SCAN single point with band energies, 2 runs (8 atoms, 500 k-points): 9 s (bands at 64 k-points) and 13 s (bands at 150 k-points) on 4 vCPUs (Intel Xeon).", "r²SCAN single point with band energies, 8 runs (8 atoms, 500 k-points): from 11 s to 25 s (both of those: bands at 320 k-points) on 16 vCPUs, summing to 2.0 min.", "BoltzTraP2, band interpolation and Boltzmann transport, 5 runs (8 atoms, 6 bands): from 6 s (150 irreducible k-points) to 40 s (2,208 irreducible k-points) on 4 vCPUs (Intel Xeon), summing to 72 s.", "Together these used 39 vCPU-minutes."]}}